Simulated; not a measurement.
{"formula": "PaHTeBr", "space_group": "R3m", "property": "optical response and colour of a metal", "method": {"name": "r²SCAN+rVV10", "program": "dft", "known_error": "In our tests on 21 metals, its reflectance near 633 nm missed the measured one by 4 percentage points in the median, but by 19 to 28 in copper, TiN and AuAl₂, and in an earlier test by 38 in VN."}, "notes": ["The spectrum is that of independent particles, without local fields or spin–orbit coupling. The free electrons' damping isn't calculated, but taken as 0.1 eV. The transitions between bands are smeared by 0.1 eV, and their lifetimes, which would smooth peaks and dips, are left out.", "A reflectance is a flat surface's at normal incidence, and the colour is that of its mirror reflection in daylight. They and ε are means over polarisations. The film is free-standing and has that mean ε, and the sunlight is AM1.5G. The sphere is far smaller than the wavelength, and a value for a range is a mean over photon energy.", "These are the figures of the magnetic order that is given, and can change much with that order. The plasma energy and colour can be far off if the moments are false. Correlation, which makes the electrons of a narrow f band heavier, is left out, so the real plasma energies are probably lower. Local fields would change ε most for light polarised perpendicular to its layers. r²SCAN+rVV10 misplaces the f levels of Pa, so the transitions from or to them are unreliable.", "The lowest plasmon is taken as the first energy at which ε₁ rises through zero with an ε₂ under 2, or under 5 if that zero is sharp. The strongest peak of energy loss can lie far higher. Over 8 eV ε₁ often grazes zero, so the plasmon can be many eV wide, and another zero could have counted. Its energy hasn't been tested against measurement.", "The remaining notes are on the crystal's structure and ground state.", "Few compounds of Pa have been made, so a missing competing phase is likelier than usual.", "A partly filled 5f shell has several states in r²SCAN, and a calculation can end in one that is up to 0.1 eV per atom above the lowest, with another gap and another ranking of the magnetic orders. In our tests, r²SCAN's volumes for metals with moments on uranium, plutonium or americium ran from 6% too small to 15% too large.", "The ground state's moments on protactinium are the spins alone, without the orbital moments that spin–orbit coupling brings. The real moments on protactinium, and their order, may be quite different, and in many such metals they vanish.", "DFT can miss strong correlation in the 5f bands of protactinium, so the real states at the Fermi level may be quite different.", "r²SCAN+rVV10 can give a metal moments that are too large, or that the real one lacks, and can choose the wrong order."], "caution": "The crystal's structure or ground state is in some doubt; see the notes after the results.", "structure": {"cell": {"a": 3.993, "c": 21.622}, "sites": [["Pa", "3a", 0, 0, 0], ["H", "3a", 0, 0, 0.3302], ["Te", "3a", 0, 0, 0.7595], ["Br", "3a", 0, 0, 0.5762]], "relaxed_in": "r²SCAN+rVV10", "starting_structure": "a calculated one from the Alexandria database"}, "values": {"unscreened_plasma_energy_of_free_electrons_eV": 0.64, "least_unscreened_plasma_energy_over_polarisations_eV": 0.31, "polarisation_of_plasmon_and_onset": "across c", "lowest_plasmon_eV": 11.15, "interband_onset_eV": null, "reflectance_percent": {"450 nm": 32, "550 nm": 33, "633 nm": 27, "650 nm": 27}, "permittivity_at_633_nm": {"ε1": 9.8, "ε2": 1.7}, "interband_ε2": {"0.5 eV": 4.9, "0.75 eV": 2.4, "1 eV": 1.4, "1.25 eV": 1.4, "1.5 eV": 1.3, "2 eV": 1.6, "3 eV": 5.9, "5 eV": 6.6}, "colour_CIELAB": {"L*": 63, "a*": -6, "b*": 0, "C*": 6}, "sunlight_absorbed_by_an_opaque_piece_percent": 74, "daylight_through_a_10_nm_film_percent": 55, "width_of_hyperbolic_range_eV": 0.0, "absorption_of_a_small_sphere_in_water_um2_per_um3": {"400 to 700 nm": 8.9, "700 to 1350 nm": 1.4}, "mean_interband_ε2_from_800_to_2500_nm": 1.9}, "ground_state": {"method": "r²SCAN+rVV10", "program": "dft", "energy_above_hull_meV_per_atom": 4, "magnetic_order": "ferromagnetic", "kind_of_order_is_decided_in_this_method": false}, "notes_on_the_results": {"notes": ["The free electrons' plasma energy is 0.64 eV (0.8 across c and 0.3 along c). The plasmon is given for light polarised across c, where the crystal conducts best. That polarisation's ε₁ first rises through zero at 0.13 eV, but with an ε₂ of 19 that is too damped to count as a plasmon. The lowest zero that is sharp, or has little loss, is the plasmon at 11.15 eV.", "Up to 8 eV, the mean ε₂ of the transitions between bands has local peaks of 8.3 at 2.6 eV, 4.8 at 3.8 eV and 8.7 at 5.8 eV. For light polarised across c, the ε₂ of the transitions between bands is already over 1 at 0.3 eV, the lowest energy that is looked at, so no onset is given. A clear window, in which it stays under 1 just above the plasmon, is looked for only where the plasmon lies under 5 eV.", "Between 0.5 and 5 eV, a small sphere of it in water absorbs with its most prominent peak at 3.92 eV, where its cross-section for each volume is 21 μm² per μm³ and ε is 4.6 + 5.2i for the polarisation that absorbs most. The sphere's plasmon needs ε₁ near −3.5 and a small ε₂.", "From 6.89 eV to 8 eV, the highest that is looked at, ε₁ is negative for one polarisation and positive for another. But to count as hyperbolic it has to be larger in size than ε₂ in both, and no such range is 0.05 eV wide. Within that stretch it comes nearest at 7.99 eV, where ε is 0.79 + 5.0i across c and −1.2 + 5.9i along c.", "The remaining notes are on the crystal's structure and ground state.", "The magnetic order is undecided, since the lowest states are too close to rank with confidence.", "Spin–orbit coupling takes the ground state's density of states at the Fermi level from 0.55 to 0.36 per eV per atom. So large a change may come from a sharp peak, and is then unreliable."]}, "run_times": {"this_property": ["r²SCAN+rVV10 single point with independent-particle optics (4 atoms, 3,136 k-points, 41 empty bands, k·p interpolation between the k-points, spin-polarised): 97 s on 16 vCPUs (AMD EPYC)."]}}